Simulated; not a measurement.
{"formula": "Cr2TiSe4", "space_group": "C2/m", "property": "Bader charges", "method": {"name": "r²SCAN, with Bader's analysis of the density", "program": "our DFT code", "known_error": "In our tests on over 100 crystals, our DFT code's and VASP's mean charges of an element differed by 0.01 e in the median, and by about 0.3 e at most, in perchlorates, where our DFT code's match a calculation with all the electrons."}, "notes": ["Sites are numbered by element in the order of the structure's list, and are given only where an element's atoms differ by 0.05 e or more.", "A Bader charge is not an oxidation state: in a salt it's usually smaller, and in an alloy it also counts how the atoms share the space.", "Our own script averages the atoms' charges, and gives any maximum of the density on a bond between two like atoms of a non-metal or metalloid to those atoms.", "Electrons between the atoms, as in an electride, count as an atom's unless the density has a maximum there.", "The remaining notes are on the crystal's structure and ground state.", "r²SCAN can give a metal moments that are too large, or that the real one lacks, and can choose the wrong order."], "caution": "The crystal's structure or ground state is in some doubt; see the notes after the results.", "structure": {"cell": {"a": 13.605, "b": 3.649, "c": 6.488, "beta": 117.96}, "sites": [["Cr", "4i", 0.2619, 0, 0.2783], ["Ti", "2a", 0, 0, 0], ["Se", "4i", 0.1266, 0, 0.4485], ["Se", "4i", 0.3658, 0, 0.0276]], "relaxed_in": "r²SCAN", "starting_structure": "a calculated one from the Materials Project"}, "values": {"mean_charges_e": {"Cr": 1.2, "Ti": 1.5, "Se": -0.98}, "charges_of_unlike_sites_e": {"Se1": -0.91, "Se2": -1.05}, "mean_basin_volumes_Å3": {"Cr": 11.0, "Ti": 11.1, "Se": 27.3}}, "ground_state": {"method": "r²SCAN", "program": "our DFT code", "energy_above_hull_meV_per_atom": 0, "magnetic_order": "ferromagnetic"}, "notes_on_the_results": {"notes": ["The remaining notes are on the crystal's structure and ground state.", "The ground state's bands, in r²SCAN, touch or overlap only slightly, and that functional can close a real gap."]}, "run_times": {"this_property": ["Our DFT code, r²SCAN single point with Bader charges (7 atoms, 648 k-points, spin-polarised): 38 s on 16 vCPUs (AMD EPYC)."]}}